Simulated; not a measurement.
{"formula": "CaInF5", "space_group": "Immm", "property": "spin–orbit splittings at the band edges", "method": {"name": "r²SCAN with spin–orbit coupling", "program": "dft", "known_error": "In our tests on 11 semiconductors with no atom heavier than tellurium, r²SCAN's split-off energies were typically 5% under the measured ones (in Carrier and Wei, arXiv:cond-mat/0403409), while its gaps are usually too narrow, and its spin splittings have had only one test against measurement (Sakano et al., arXiv:1205.3005)."}, "notes": ["The bands, and so the gap, were made self-consistent with spin–orbit coupling, with no atom moved.", "The crystal has an inversion, which with time reversal keeps every level twofold, so no band's spins are split.", "Coordinates of k are in the reciprocal axes of the conventional cell.", "The remaining notes are on the crystal's structure and ground state.", "The gap of a halide in r²SCAN is typically 25 to 35% too narrow, by our tests."], "values": {"r²SCAN_gap_without_the_coupling_eV": 6.04, "r²SCAN_gap_with_the_coupling_eV": 6.04, "valence_top_at": "zone-boundary point k = (0, 0.5, 0.5)", "conduction_bottom_at": "Γ", "valence_spin_splitting_meV": 0, "valence_spin_splitting_coefficient_α_eV_Å": 0, "conduction_spin_splitting_meV": 0, "conduction_spin_splitting_coefficient_α_eV_Å": 0}, "structure": {"cell": {"a": 4.086, "b": 6.771, "c": 8.443}, "sites": [["Ca", "2a", 0, 0, 0], ["In", "2c", 0.5, 0.5, 0], ["F", "2d", 0.5, 0, 0.5], ["F", "4h", 0, 0.3082, 0.5], ["F", "4i", 0, 0, 0.2575]], "relaxed_in": "r²SCAN", "starting_structure": "a calculated one from the Alexandria database"}, "ground_state": {"method": "r²SCAN", "program": "dft", "energy_above_hull_meV_per_atom": 65, "magnetic_order": "none"}, "notes_on_the_results": {"notes": ["Without the coupling, neither edge is a threefold level that lies clear of the other bands, so no split-off energy is given.", "The remaining notes are on the crystal's structure and ground state.", "Another structure of this formula, one built by analogy in space group P2_1/c, lies 33 meV per atom below the crystal."]}, "run_times": {"this_property": ["r²SCAN+SOC single point with band energies (7 atoms, 96 k-points, with a search for the band edges over many further k-points): 6 s on 16 vCPUs (AMD EPYC)."]}}